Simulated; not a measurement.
{"formula": "MnBPO", "space_group": "Pmc2_1", "property": "dielectric response", "method": {"name": "r²SCAN+U (U = 1.7 eV on Mn) finite displacements for the vibrations and the Born charges, by forces and Berry phases, and HSE06 perturbation theory for the electronic permittivity, at 0 K, in its magnetic order", "program": "dft", "known_error": "In our tests of this method on magnetic insulators in which HSE06 gave a value, most of them with a U, the electronic permittivity was typically 5% from the measured one (12 crystals, whose mean errors reached 10%), and the static one typically 7% (15, many measured at room temperature, whose mean errors reached 21%)."}, "notes": ["Perturbation theory here doesn't take r²SCAN with spin, so the electronic permittivity is HSE06's, on the same structure.", "HSE06, or a U, can also open a gap in a crystal that is really a metal, and an insulator's response then doesn't apply to it.", "The indices and the reflectance, at normal incidence, hold well below the gap and above the vibrations, and the polarisability is by Clausius and Mossotti's relation. A single permittivity is a mean over directions, and the single index and the reflectance follow from the mean electronic permittivity. The principal indices are listed lowest first, and the birefringence is their spread.", "Tensors have x along a and y in the plane of a and b, and a Born tensor is that of the atom at its site's listed position, with a row for each direction of the field.", "The listed frequencies are harmonic, at Γ and transverse, with each degenerate set given once. Stability away from Γ wasn't calculated.", "The remaining notes are on the crystal's structure and ground state.", "r²SCAN can give a metal moments that are too large, or that the real one lacks, and can choose the wrong order."], "caution": "Some of these results are doubtful; see the notes after them.", "values": {"static_permittivity": 15.6, "electronic_permittivity": 7.58, "ionic_permittivity": 7.99, "refractive_index": 2.75, "principal_refractive_indices": [2.703, 2.771, 2.787], "birefringence": 0.084, "reflectance_below_the_gap": 0.218, "electronic_polarisability_Å3_per_formula_unit": 8.38, "static_permittivity_tensor": [[16.7, 0, 0], [0, 17.0, 0], [0, 0, 13.1]], "electronic_permittivity_tensor": [[7.77, 0, 0], [0, 7.31, 0], [0, 0, 7.68]], "born_charges_e": [{"site": "Mn", "mean": 2.22, "tensor": [[1.45, 0, 0], [0, 2.39, 0.16], [0, 0.17, 2.82]]}, {"site": "B", "mean": 2.43, "tensor": [[2.38, 0, 0], [0, 2.76, -0.12], [0, 0.26, 2.17]]}, {"site": "P", "mean": -1.94, "tensor": [[-2.25, 0, 0], [0, -1.57, 0.26], [0, 0.13, -2.0]]}, {"site": "O", "mean": -2.72, "tensor": [[-1.58, 0, 0], [0, -3.58, 1.25], [0, 0.79, -2.99]]}], "infrared_active_frequencies_cm-1": [97, 132, 144, 184, 243, 308, 352, 411, 443, 444, 481, 613, 638, 692, 699, 814, 945], "permittivity_that_each_adds": [2.27, 0.02, 0.17, 2.45, 0.56, 0.18, 0.01, 0.0, 0.16, 0.01, 0.38, 0.69, 0.02, 0.07, 0.43, 0.06, 0.49], "other_optical_frequencies_cm-1": [50, 183, 345, 601], "highest_polar_longitudinal_frequency_cm-1": 1043}, "structure": {"cell": {"a": 3.309, "b": 6.489, "c": 4.649}, "sites": [["Mn", "2a", 0, 0.1471, 0], ["B", "2b", 0.5, 0.3999, 0.4023], ["P", "2a", 0, 0.2335, 0.5047], ["O", "2b", 0.5, 0.4098, 0.0722]], "relaxed_in": "r²SCAN", "starting_structure": "a calculated one from the Open Quantum Materials Database"}, "ground_state": {"method": "r²SCAN", "program": "dft", "energy_above_hull_meV_per_atom": 398, "magnetic_order": "antiferromagnetic"}, "notes_on_the_results": {"notes": ["In r²SCAN the gap is under 0.3 eV, so the crystal was relaxed again in r²SCAN+U, with a U of 1.7 eV on Mn. These results are for that crystal, and the structure that is given is the one from which it began. The new cell is 2.4% larger, and its gap on the k-mesh is 0.37 eV.", "Of the 7.99 that the ions add to the mean permittivity, 2.45 comes from the vibration at 184 cm⁻¹ (kinetic energy 51% Mn, 23% P and 18% O), 2.27 from that at 97 cm⁻¹ (51% Mn and 30% P) and 0.69 from that at 613 cm⁻¹ (80% B and 11% P). The polar vibrations' mean frequency, weighted by what each adds and taken over inverse squares, is 153 cm⁻¹.", "The lowest optical vibration's kinetic energy is 95% Mn, and the highest one's 65% B and 34% O.", "The crystal has no gap in r²SCAN, and a separate run found one of 0.51 eV in HSE06.", "In this method a strain lowers the structure's energy, so it is mechanically unstable, and these values are for it undistorted.", "Where the gap without exact exchange is narrow or closed, as it is here, HSE06's electronic permittivity can be far off.", "For comparison, the crystal was relaxed again and calculated wholly in PBEsol, with a U of 3.9 eV on Mn. Against the new cell's, its volume there is 0.8% smaller. Its gap on the k-mesh is then 0.21 eV. That gives a mean electronic permittivity of 9.21 and a static one of 17.2, with the lowest vibration at 50 cm⁻¹. That relaxation, and any run in PBEsol with phonons or Berry phases, count in this record's times, but not in its values.", "The remaining notes are on the crystal's structure and ground state.", "The ground state's bands, in r²SCAN, touch or overlap only slightly, and that functional can close a real gap."]}, "run_times": {"this_property": ["r²SCAN+U single point, 4 runs (16 atoms, spin-polarised): from 8 s (24 k-points, light settings) to 15 s (48 k-points) on 4 vCPUs (AMD EPYC), summing to 49 s.", "r²SCAN+U single point (16 atoms, 192 k-points, spin-polarised): 12 s on 16 vCPUs (AMD EPYC).", "r²SCAN+U search for the lowest filling of the orbitals, 2 runs (16 atoms, spin-polarised, light settings): 15 s (24 k-points) and 16 s (3×3×3 k-mesh) on 4 vCPUs (AMD EPYC).", "r²SCAN+U relaxation (16 atoms, 120 k-points, spin-polarised, 7 steps): 17 s on 16 vCPUs (AMD EPYC).", "r²SCAN+U single point with band energies, 3 runs (16 atoms, 192 k-points, spin-polarised): from 12 s (bands at 18 k-points) to 33 s (bands at 119 k-points) on 16 vCPUs (AMD EPYC), summing to 57 s.", "r²SCAN+U finite-difference Γ-point phonons with their ground state (16 atoms, 120 k-points, spin-polarised): 3.0 min on 16 vCPUs (AMD EPYC).", "r²SCAN+U single point with Berry-phase polarisation, 17 runs (16 atoms, 288 k-points, spin-polarised): 16 to 50 s each on 16 vCPUs (AMD EPYC), summing to 11 min.", "HSE06 single point (16 atoms, 48 k-points, spin-polarised): 3.3 min on 16 vCPUs (AMD EPYC).", "HSE06 DFPT permittivity and Born charges with their ground state (16 atoms, 48 k-points, further k-points of its own for the field's response, spin-polarised): 8.2 min on 32 vCPUs (AMD EPYC).", "PBEsol+U single point, 5 runs (16 atoms, spin-polarised): from 5 s (24 k-points, light settings) to 19 s (192 k-points) on 4 vCPUs (AMD EPYC), summing to 48 s.", "PBEsol+U search for the lowest filling of the orbitals, 2 runs (16 atoms, 3×3×3 k-mesh, spin-polarised, light settings): 10 to 13 s each on 4 vCPUs (AMD EPYC).", "PBEsol+U relaxation (16 atoms, 90 k-points, spin-polarised, 5 steps): 10 s on 16 vCPUs (AMD EPYC).", "PBEsol+U single point with band energies (16 atoms, 192 k-points, bands at 119 k-points, spin-polarised): 18 s on 16 vCPUs (AMD EPYC).", "PBEsol+U single point with band energies (16 atoms, 192 k-points, bands at 11 k-points, spin-polarised): 19 s on 4 vCPUs (AMD EPYC).", "PBEsol+U DFPT Γ-point phonons, permittivity and Born charges with their ground state (16 atoms, 192 k-points, 384-point k-mesh for the field's response in a reduced basis, 1,728-point k-mesh for the sum of the electric susceptibility, spin-polarised): 23 min on 16 vCPUs (AMD EPYC).", "Together these used 16 vCPU-hours."]}}